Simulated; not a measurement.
{"material": "Hf₅Si₃ on InAlAs₂(001)", "family": "metallic compounds on III–V and II–VI semiconductors", "design": {"semiconductor": "InAlAs2", "face": "(001)", "contact": "Hf5Si3"}, "name": "Hf₅Si₃ on InAlAs₂(001)", "semiconductor": "InAlAs2", "semiconductor_face": "(001)", "contact": "Hf5Si3", "contact_structure": "Mn₅Si₃ type", "contact_space_group": "P6_3/mcm", "spin": "none, so any magnetic order is left out", "terminating_element": null, "segregated_element": null, "method": "Periodic cells of alternating semiconductor and contact, each with two interfaces and its own orientation of the contact, which takes the strain. The learned potential PET-MAD chose each cell's endings and arrangement. Our DFT code then relaxed all but the semiconductor's middle in r²SCAN (PAW, 480 eV). A barrier joins r²SCAN's Fermi level to the bulk's HSE06 band edges through the electrostatic potential in that middle, with spin–orbit coupling in the valence edge. It and the interface energy are means of the cell's two interfaces. The interface energy is against the bulk semiconductor and the strained contact, whose strain energy is the learned potential's, at the chemical potentials given, which are in the middle of any range that is left free, and against the pure element for any added atoms. That with no reservoir has each cell at the potentials that favour it least, of those that the two crystals allow with the difference between the two mixed elements held as given. A relaxation has settled once its forces are under 0.12 eV/Å and the next step promises under 0.03 eV, or once they are under 0.35 eV/Å and two steps have gained under 0.03 eV.", "check_against_measurements": {"summary": "This method failed its comparison with measurements on such contacts. Against 47 published barriers of cleanly laid contacts on III–V crystals, nearly all pure metals and two on an antimony-covered face, it was 0.30 eV off (root mean square), and 0.19 eV too low on average. The difference between two contacts on one crystal was 0.22 eV off, which is worse than the 0.17 eV of predicting none, though the difference between two semiconductors under one metal did beat that. These compounds, the ordered alloys and interface energies are unchecked. So these values are this method's, and aren't known to be a real contact's.", "properties": {}}, "notes": ["arsenic's chemical potential is against its layers as r²SCAN relaxed them, which lie much further apart than in grey arsenic", "every interface is clean and at 0 K; the search lets the outer 3 to 4 Å of each crystal mix, which for a reactive metal can take up most or all of the contact, as that may be only 11 Å thick", "the search is short and can miss the lowest arrangement, and the barriers have no image lowering or band bending", "the k-mesh is shifted to leave out the zone's centre, so states at a band's very edge aren't sampled; a negative barrier means that the Fermi level lies in the band, and its size is rough", "VASP supplied the band edges' small steps from the k-mesh to the true extrema, and the spin–orbit shift", "the two mixed elements' chemical potentials differ as the energies of formation of InAs and AlAs do, or as nearly as the contact allows", "InAlAs₂ is an ordered crystal, which stands for the alloy with equal parts"], "caution": "Some of these results are doubtful; see the notes after them.", "electron_barrier_eV": 0.68, "hole_barrier_eV": 0.68, "hse06_band_gap_eV": 1.36, "interface_energy_J_per_m2": 0.29, "interface_energy_with_no_reservoir_J_per_m2": 0.93, "values_are": "means over the cells", "cells_without_a_result": 0, "barrier_standard_error_eV": 0.1, "barrier_standard_error_is": "from the difference between a cell's two interfaces", "chemical_potentials_against_the_elements_eV": {"In": -0.37, "Al": -0.85, "As": -0.37, "Hf": -0.63, "Si": -1.05}, "cells": [{"contact_face": "(11-21)", "contact_strains_percent": [-2.6, -3.5], "area_angstrom2": 86.3, "formula": "Al20As46Hf38In20Si18", "electron_barrier_eV": 0.7, "hole_barrier_eV": 0.66, "interface_energy_J_per_m2": 0.22, "rough_electron_barriers_at_the_semiconductors_upper_and_lower_faces_from_the_field_in_its_middle_eV": [0.57, 0.83], "k_mesh": [4, 4, 1], "largest_force_eV_per_angstrom": 0.091, "relaxation_settled": true, "thickest_mixed_layer_angstrom": 0.4, "contact_atoms": 56, "contact_atoms_over_3.6_angstrom_from_the_semiconductors": 26, "structure_from_the_learned_potential": {"lattice_angstrom": [[4.156, 8.311, 0.0], [-8.311, 4.156, 0.0], [0.594, -1.924, 36.5]], "species": ["Hf", "Si", "Si", "Si", "Hf", "Hf", "Si", "Hf", "Si", "Si", "Hf", "Hf", "Hf", "Hf", "Hf", "Hf", "As", "Hf", "As", "As", "As", "As", "In", "In", "In", "In", "In", "As", "As", "As", "As", "As", "Al", "Al", "Al", "Al", "Al", "As", "As", "As", "As", "As", "In", "In", "In", "In", "In", "As", "As", "As", "As", "As", "Al", "Al", "Al", "Al", "Al", "As", "As", "As", "As", "As", "In", "In", "In", "In", "In", "As", "As", "As", "As", "As", "Al", "Al", "Al", "Al", "Al", "As", "As", "As", "As", "As", "In", "In", "In", "In", "In", "As", "As", "As", "As", "As", "Al", "Al", "Al", "Al", "Al", "As", "As", "As", "As", "As", "Hf", "As", "Hf", "Hf", "Hf", "Hf", "Hf", "Hf", "Hf", "Si", "Si", "Si", "Hf", "Hf", "Si", "Si", "Si", "Hf", "Hf", "Hf", "Hf", "Hf", "Hf", "Hf", "Hf", "Si", "Si", "Si", "Hf", "Hf", "Si", "Si", "Si", "Hf", "Hf", "Hf", "Hf", "Hf", "Hf", "Hf"], "cartesian_positions_angstrom": [[0.295, 8.029, -15.725], [2.753, 8.974, -15.284], [-2.235, 7.308, -15.268], [1.188, 5.317, -14.998], [-4.534, 8.595, -14.995], [-0.33, 3.068, -14.944], [-6.066, 6.387, -14.835], [-5.194, 3.739, -14.792], [-3.544, 11.217, -14.728], [-2.69, 4.511, -14.698], [-1.904, 9.479, -13.329], [2.474, 6.892, -13.305], [-0.832, 5.823, -13.297], [-2.791, 2.058, -13.291], [-7.501, 5.016, -13.03], [-4.05, 6.147, -13.048], [0.195, 8.119, -12.758], [1.724, 3.895, -12.668], [-4.147, 8.798, -12.273], [-0.73, 3.286, -12.155], [-5.025, 3.596, -12.115], [3.195, 8.328, -11.269], [-2.133, 6.194, -10.498], [1.994, 5.843, -10.281], [-6.275, 6.442, -10.217], [-2.134, 10.18, -10.294], [-2.035, 2.002, -9.939], [-0.103, 6.274, -8.699], [-4.118, 6.226, -8.686], [-4.202, 10.37, -8.639], [-0.082, 10.386, -8.58], [0.096, 2.129, -8.436], [-4.155, 4.193, -7.27], [-4.127, 8.301, -7.283], [0.002, -0.029, -7.238], [-0.006, 4.251, -7.224], [-0.014, 8.288, -7.262], [-6.224, 4.15, -5.91], [-6.21, 8.33, -5.917], [2.066, 8.298, -5.915], [-2.091, 4.162, -5.904], [-2.079, 8.306, -5.904], [-2.078, 10.389, -4.298], [-6.233, 6.233, -4.298], [2.078, 6.233, -4.298], [-2.078, 2.078, -4.298], [-2.078, 6.233, -4.298], [-4.156, 2.078, -2.695], [-4.156, 6.233, -2.695], [-4.156, 10.389, -2.695], [0.0, 2.078, -2.695], [0.0, 6.233, -2.695], [-4.156, 4.156, -1.348], [-4.156, 8.311, -1.348], [0.0, 0.0, -1.348], [0.0, 4.156, -1.348], [0.0, 8.311, -1.348], [-6.233, 4.156, 0.0], [-6.233, 8.311, 0.0], [2.078, 8.311, 0.0], [-2.078, 4.156, 0.0], [-2.078, 8.311, 0.0], [-2.078, 10.389, 1.603], [-6.233, 6.233, 1.603], [2.078, 6.233, 1.603], [-2.078, 2.078, 1.603], [-2.078, 6.233, 1.603], [-4.156, 2.078, 3.206], [-4.156, 6.233, 3.206], [-4.156, 10.389, 3.206], [0.0, 2.078, 3.206], [0.0, 6.233, 3.206], [-4.156, 4.156, 4.554], [-4.156, 8.311, 4.554], [0.0, 0.0, 4.554], [0.0, 4.156, 4.554], [0.0, 8.311, 4.554], [-6.232, 4.099, 5.947], [-6.241, 8.24, 5.879], [2.067, 8.344, 5.859], [-2.083, 4.156, 5.941], [-2.061, 8.38, 5.932], [2.208, 6.224, 7.342], [-1.946, 6.293, 7.489], [-6.325, 6.177, 7.526], [-2.161, 2.05, 7.538], [-2.066, 10.389, 7.676], [-4.116, 6.335, 8.962], [0.24, 6.218, 9.01], [-0.126, 1.865, 9.143], [-4.253, 10.439, 9.182], [-0.002, 10.307, 9.398], [0.036, 4.047, 10.24], [-3.81, 4.311, 10.295], [-4.448, 8.306, 10.409], [0.648, 8.036, 10.704], [3.475, 8.215, 10.703], [-1.762, 5.358, 11.354], [-6.395, 7.304, 11.683], [-5.65, 4.49, 11.867], [-2.835, 9.109, 12.186], [-2.12, 2.414, 12.315], [-0.466, 10.134, 12.542], [0.986, 5.975, 12.92], [-3.331, 11.595, 13.243], [2.038, 8.213, 13.234], [-3.358, 4.69, 13.323], [-1.279, 7.116, 13.319], [-0.197, 3.791, 13.362], [-5.152, 8.956, 13.515], [-6.03, 6.02, 14.146], [-0.183, 1.222, 14.629], [-3.638, 6.948, 14.694], [-5.155, 3.341, 14.855], [-2.541, 9.482, 15.027], [-2.579, 2.563, 15.055], [0.041, 8.664, 15.067], [-1.5, 4.97, 15.441], [-4.834, 10.762, 15.476], [0.915, 6.017, 15.807], [-4.996, 8.068, 16.667], [0.254, 2.907, 16.63], [2.289, 8.767, 16.626], [-1.825, 7.403, 16.646], [-7.02, 3.963, 16.648], [-3.987, 4.954, 16.667], [-0.466, 10.159, 17.43], [-3.01, 9.579, 17.785], [-2.226, 2.889, 17.803], [0.424, 7.5, 18.169], [3.011, 6.757, 18.285], [-1.204, 5.34, 18.273], [1.38, 4.606, 18.347], [-0.049, 0.883, 18.705], [-3.536, 6.63, 18.704], [-6.02, 6.051, 19.191], [-3.58, 3.993, 19.826], [-2.575, 11.282, 19.807], [-4.727, 8.799, 19.867], [-0.399, 3.316, 19.89], [-1.567, 8.075, 19.844], [1.679, 9.131, 19.867]]}, "structure_relaxed_in_r2scan": {"lattice_angstrom": [[4.156, 8.311, 0.0], [-8.311, 4.156, 0.0], [0.593, -1.905, 36.511]], "species": ["Hf", "Si", "Si", "Si", "Hf", "Hf", "Si", "Hf", "Si", "Si", "Hf", "Hf", "Hf", "Hf", "Hf", "Hf", "As", "Hf", "As", "As", "As", "As", "In", "In", "In", "In", "In", "As", "As", "As", "As", "As", "Al", "Al", "Al", "Al", "Al", "As", "As", "As", "As", "As", "In", "In", "In", "In", "In", "As", "As", "As", "As", "As", "Al", "Al", "Al", "Al", "Al", "As", "As", "As", "As", "As", "In", "In", "In", "In", "In", "As", "As", "As", "As", "As", "Al", "Al", "Al", "Al", "Al", "As", "As", "As", "As", "As", "In", "In", "In", "In", "In", "As", "As", "As", "As", "As", "Al", "Al", "Al", "Al", "Al", "As", "As", "As", "As", "As", "Hf", "As", "Hf", "Hf", "Hf", "Hf", "Hf", "Hf", "Hf", "Si", "Si", "Si", "Hf", "Hf", "Si", "Si", "Si", "Hf", "Hf", "Hf", "Hf", "Hf", "Hf", "Hf", "Hf", "Si", "Si", "Si", "Hf", "Hf", "Si", "Si", "Si", "Hf", "Hf", "Hf", "Hf", "Hf", "Hf", "Hf"], "cartesian_positions_angstrom": [[0.298, 8.027, -15.688], [2.774, 8.936, -15.273], [-2.23, 7.277, -15.238], [1.192, 5.295, -14.996], [-4.535, 8.596, -15.017], [-0.342, 3.054, -14.958], [-6.084, 6.403, -14.863], [-5.223, 3.795, -14.803], [-3.545, 11.226, -14.735], [-2.694, 4.53, -14.712], [-1.919, 9.484, -13.359], [2.482, 6.872, -13.29], [-0.81, 5.807, -13.271], [-2.794, 2.064, -13.313], [-7.46, 4.992, -12.995], [-4.055, 6.137, -13.056], [0.196, 8.118, -12.732], [1.735, 3.88, -12.657], [-4.135, 8.779, -12.29], [-0.723, 3.22, -12.197], [-4.972, 3.558, -12.144], [3.213, 8.294, -11.244], [-2.135, 6.161, -10.468], [1.967, 5.722, -10.266], [-6.27, 6.581, -10.185], [-2.129, 10.206, -10.314], [-2.05, 1.97, -9.952], [-0.101, 6.268, -8.68], [-4.125, 6.237, -8.665], [-4.2, 10.372, -8.648], [-0.094, 10.38, -8.57], [0.066, 2.139, -8.435], [-4.163, 4.185, -7.264], [-4.119, 8.311, -7.272], [0.001, -0.027, -7.247], [-0.018, 4.249, -7.207], [-0.011, 8.288, -7.247], [-6.23, 4.154, -5.902], [-6.211, 8.328, -5.907], [2.071, 8.3, -5.904], [-2.102, 4.164, -5.888], [-2.072, 8.31, -5.886], [-2.078, 10.389, -4.298], [-6.233, 6.233, -4.298], [2.078, 6.233, -4.298], [-2.078, 2.078, -4.298], [-2.078, 6.233, -4.298], [-4.156, 2.078, -2.695], [-4.156, 6.233, -2.695], [-4.156, 10.389, -2.695], [0.0, 2.078, -2.695], [0.0, 6.233, -2.695], [-4.156, 4.156, -1.348], [-4.156, 8.311, -1.348], [0.0, 0.0, -1.348], [0.0, 4.156, -1.348], [0.0, 8.311, -1.348], [-6.233, 4.156, 0.0], [-6.233, 8.311, 0.0], [2.078, 8.311, 0.0], [-2.078, 4.156, 0.0], [-2.078, 8.311, 0.0], [-2.078, 10.389, 1.603], [-6.233, 6.233, 1.603], [2.078, 6.233, 1.603], [-2.078, 2.078, 1.603], [-2.078, 6.233, 1.603], [-4.156, 2.078, 3.206], [-4.156, 6.233, 3.206], [-4.156, 10.389, 3.206], [0.0, 2.078, 3.206], [0.0, 6.233, 3.206], [-4.156, 4.156, 4.554], [-4.156, 8.311, 4.554], [0.0, 0.0, 4.554], [0.0, 4.156, 4.554], [0.0, 8.311, 4.554], [-6.233, 4.091, 5.94], [-6.237, 8.239, 5.87], [2.075, 8.351, 5.857], [-2.084, 4.154, 5.937], [-2.059, 8.382, 5.92], [2.2, 6.223, 7.334], [-1.951, 6.294, 7.472], [-6.32, 6.174, 7.513], [-2.13, 2.052, 7.542], [-2.063, 10.383, 7.669], [-4.118, 6.329, 8.966], [0.224, 6.223, 8.988], [-0.097, 1.875, 9.149], [-4.245, 10.41, 9.161], [0.012, 10.311, 9.348], [0.044, 4.066, 10.242], [-3.814, 4.28, 10.289], [-4.441, 8.298, 10.412], [0.663, 8.048, 10.674], [3.477, 8.172, 10.698], [-1.765, 5.368, 11.332], [-6.396, 7.353, 11.697], [-5.622, 4.415, 11.901], [-2.834, 9.103, 12.184], [-2.136, 2.42, 12.306], [-0.473, 10.13, 12.566], [0.994, 5.966, 12.945], [-3.334, 11.596, 13.245], [2.034, 8.207, 13.237], [-3.362, 4.686, 13.287], [-1.28, 7.087, 13.336], [-0.205, 3.767, 13.388], [-5.13, 8.961, 13.525], [-6.004, 5.981, 14.13], [-0.185, 1.226, 14.625], [-3.621, 6.942, 14.69], [-5.147, 3.317, 14.918], [-2.553, 9.469, 15.009], [-2.563, 2.574, 15.041], [0.036, 8.693, 15.087], [-1.516, 5.011, 15.419], [-4.86, 10.803, 15.439], [0.914, 6.002, 15.804], [-4.994, 8.094, 16.634], [0.256, 2.913, 16.61], [2.283, 8.773, 16.626], [-1.809, 7.42, 16.635], [-7.04, 3.974, 16.645], [-3.995, 4.98, 16.655], [-0.472, 10.186, 17.46], [-3.018, 9.586, 17.786], [-2.212, 2.892, 17.815], [0.423, 7.511, 18.193], [3.008, 6.772, 18.296], [-1.21, 5.355, 18.268], [1.371, 4.633, 18.321], [-0.062, 0.915, 18.686], [-3.544, 6.666, 18.69], [-6.019, 6.05, 19.194], [-3.583, 4.018, 19.828], [-2.57, 11.291, 19.807], [-4.757, 8.813, 19.898], [-0.375, 3.346, 19.91], [-1.559, 8.075, 19.87], [1.679, 9.137, 19.879]]}}, {"contact_face": "(10-11)", "contact_strains_percent": [5.7, -4.9], "area_angstrom2": 69.1, "formula": "Al16As36Hf36In16Si18", "electron_barrier_eV": 0.66, "hole_barrier_eV": 0.7, "interface_energy_J_per_m2": 0.36, "rough_electron_barriers_at_the_semiconductors_upper_and_lower_faces_from_the_field_in_its_middle_eV": [0.5, 0.82], "k_mesh": [4, 4, 1], "largest_force_eV_per_angstrom": 0.083, "relaxation_settled": true, "thickest_mixed_layer_angstrom": 0.8, "contact_atoms": 54, "contact_atoms_over_3.6_angstrom_from_the_semiconductors": 30, "structure_from_the_learned_potential": {"lattice_angstrom": [[-8.311, 0.0, 0.0], [-4.156, -8.311, 0.0], [-0.762, 0.89, 39.331]], "species": ["Hf", "Hf", "Si", "Hf", "Si", "Hf", "Si", "Hf", "Hf", "Hf", "As", "As", "As", "Hf", "Hf", "As", "In", "In", "In", "As", "As", "As", "In", "Al", "Al", "Al", "Al", "As", "As", "As", "As", "As", "In", "In", "In", "In", "As", "As", "As", "As", "Al", "Al", "Al", "Al", "As", "As", "As", "As", "In", "In", "In", "In", "As", "As", "As", "As", "Al", "Al", "Al", "Al", "As", "As", "As", "As", "In", "In", "In", "In", "As", "As", "As", "As", "Al", "Al", "Al", "Al", "Hf", "As", "Hf", "As", "As", "As", "Hf", "Hf", "Hf", "Si", "Hf", "Si", "Hf", "Si", "Hf", "Hf", "Si", "Hf", "Hf", "Si", "Hf", "Si", "Hf", "Hf", "Si", "Hf", "Si", "Hf", "Hf", "Si", "Hf", "Hf", "Si", "Hf", "Hf", "Si", "Hf", "Si", "Hf", "Hf", "Si", "Hf", "Si", "Hf", "Hf", "Si"], "cartesian_positions_angstrom": [[-13.914, -8.504, -15.535], [-7.747, -4.194, -15.611], [-11.31, -7.719, -15.06], [-4.61, -5.597, -14.902], [-5.477, -2.932, -14.665], [-10.92, -3.075, -14.444], [-7.077, -6.568, -14.123], [-8.618, -8.895, -13.812], [-7.567, -1.637, -13.481], [-9.858, -6.058, -13.5], [-14.478, -9.369, -12.688], [-8.786, -3.825, -12.923], [-11.976, -4.685, -12.47], [-6.293, -4.458, -12.578], [-13.013, -7.202, -12.512], [-10.453, -8.169, -11.815], [-2.004, -2.655, -10.168], [-6.197, -2.455, -10.332], [-6.323, -5.962, -10.107], [-4.207, -6.234, -8.56], [-4.151, -2.054, -8.699], [-8.22, -2.059, -8.642], [-10.448, -5.704, -10.113], [-8.297, -4.102, -7.229], [-4.17, -4.102, -7.264], [-8.311, -8.336, -7.275], [0.014, -0.023, -7.259], [-8.368, -6.216, -8.542], [-10.397, -4.146, -5.91], [-6.224, -4.148, -5.892], [-10.378, -8.322, -5.904], [-6.23, -8.317, -5.919], [-10.389, -6.233, -4.298], [-6.233, -6.233, -4.298], [-6.233, -2.078, -4.298], [-2.078, -2.078, -4.298], [-8.311, -6.233, -2.695], [-4.156, -6.233, -2.695], [-4.156, -2.078, -2.695], [-8.311, -2.078, -2.695], [-8.311, -4.156, -1.348], [-4.156, -4.156, -1.348], [-8.311, -8.311, -1.348], [0.0, 0.0, -1.348], [-10.389, -4.156, 0.0], [-6.233, -4.156, 0.0], [-10.389, -8.311, 0.0], [-6.233, -8.311, 0.0], [-10.389, -6.233, 1.603], [-6.233, -6.233, 1.603], [-6.233, -2.078, 1.603], [-2.078, -2.078, 1.603], [-8.311, -6.233, 3.206], [-4.156, -6.233, 3.206], [-4.156, -2.078, 3.206], [-8.311, -2.078, 3.206], [-8.311, -4.156, 4.554], [-4.156, -4.156, 4.554], [-8.311, -8.311, 4.554], [0.0, 0.0, 4.554], [-10.4, -4.087, 5.954], [-6.223, -4.082, 5.888], [-10.422, -8.433, 5.899], [-6.201, -8.326, 5.904], [-10.556, -6.3, 7.359], [-6.171, -6.181, 7.403], [-1.941, -1.989, 7.634], [-6.211, -2.131, 7.652], [-8.385, -6.372, 8.763], [-8.199, -2.064, 9.383], [-4.059, -2.064, 9.206], [-4.225, -6.231, 9.274], [-8.873, -4.342, 10.049], [-3.236, -4.165, 10.247], [-8.3, -8.217, 10.398], [-10.385, -6.731, 11.266], [-7.811, -0.912, 11.954], [-7.395, -5.191, 11.796], [-4.998, -6.367, 11.902], [-2.12, -0.474, 11.971], [-5.311, -1.368, 12.627], [-3.796, -4.172, 12.688], [-8.309, -7.431, 13.189], [-6.338, -3.52, 13.485], [-9.53, -4.64, 13.408], [-11.135, -7.033, 13.732], [-3.092, -2.083, 14.101], [-8.584, -2.247, 14.267], [-5.296, -7.933, 14.465], [-6.906, -5.849, 14.876], [-6.328, -0.976, 15.269], [-4.256, -5.132, 15.247], [-3.65, -0.189, 15.871], [-9.504, -6.309, 15.853], [-7.565, -3.839, 16.364], [-2.092, -3.788, 16.174], [-1.19, -1.281, 16.687], [-3.669, -7.454, 16.742], [-6.297, -6.698, 17.442], [-4.332, -2.646, 17.322], [-6.984, -1.874, 18.008], [-9.486, -7.999, 18.06], [-8.536, -5.501, 18.435], [-3.104, -5.482, 18.396], [-9.512, -2.99, 18.776], [-2.85, -0.804, 18.888], [-4.342, -8.347, 19.489], [-6.35, -4.292, 19.501], [-3.691, -3.536, 20.088], [-5.339, -1.338, 20.211], [-7.582, -7.168, 20.597], [-10.467, -7.144, 20.571], [-9.513, -4.641, 20.934], [-7.865, -2.444, 20.982], [-2.22, -1.692, 21.639], [-4.384, -5.964, 21.607], [-7.029, -5.21, 22.268], [-5.348, -3.04, 22.276], [-4.438, -0.529, 22.825], [-7.313, -0.48, 22.662], [-9.514, -6.329, 23.13], [-2.864, -4.123, 23.127]]}, "structure_relaxed_in_r2scan": {"lattice_angstrom": [[-8.311, 0.0, 0.0], [-4.156, -8.311, 0.0], [-0.766, 0.912, 39.348]], "species": ["Hf", "Hf", "Si", "Hf", "Si", "Hf", "Si", "Hf", "Hf", "Hf", "As", "As", "As", "Hf", "Hf", "As", "In", "In", "In", "As", "As", "As", "In", "Al", "Al", "Al", "Al", "As", "As", "As", "As", "As", "In", "In", "In", "In", "As", "As", "As", "As", "Al", "Al", "Al", "Al", "As", "As", "As", "As", "In", "In", "In", "In", "As", "As", "As", "As", "Al", "Al", "Al", "Al", "As", "As", "As", "As", "In", "In", "In", "In", "As", "As", "As", "As", "Al", "Al", "Al", "Al", "Hf", "As", "Hf", "As", "As", "As", "Hf", "Hf", "Hf", "Si", "Hf", "Si", "Hf", "Si", "Hf", "Hf", "Si", "Hf", "Hf", "Si", "Hf", "Si", "Hf", "Hf", "Si", "Hf", "Si", "Hf", "Hf", "Si", "Hf", "Hf", "Si", "Hf", "Hf", "Si", "Hf", "Si", "Hf", "Hf", "Si", "Hf", "Si", "Hf", "Hf", "Si"], "cartesian_positions_angstrom": [[-13.914, -8.525, -15.531], [-7.76, -4.22, -15.614], [-11.307, -7.716, -15.097], [-4.633, -5.613, -14.894], [-5.467, -2.955, -14.69], [-10.938, -3.089, -14.455], [-7.103, -6.597, -14.105], [-8.605, -8.929, -13.844], [-7.526, -1.665, -13.505], [-9.866, -6.088, -13.502], [-14.412, -9.378, -12.734], [-8.777, -3.838, -12.976], [-11.984, -4.68, -12.466], [-6.302, -4.465, -12.579], [-12.966, -7.201, -12.493], [-10.445, -8.21, -11.861], [-2.042, -2.708, -10.102], [-6.219, -2.581, -10.291], [-6.306, -5.98, -10.112], [-4.176, -6.232, -8.57], [-4.178, -2.034, -8.672], [-8.248, -2.033, -8.644], [-10.424, -5.65, -10.127], [-8.304, -4.097, -7.238], [-4.171, -4.102, -7.261], [-8.322, -8.323, -7.256], [0.014, -0.004, -7.251], [-8.356, -6.219, -8.544], [-10.398, -4.144, -5.901], [-6.231, -4.147, -5.887], [-10.385, -8.316, -5.889], [-6.234, -8.311, -5.909], [-10.389, -6.233, -4.298], [-6.233, -6.233, -4.298], [-6.233, -2.078, -4.298], [-2.078, -2.078, -4.298], [-8.311, -6.233, -2.695], [-4.156, -6.233, -2.695], [-4.156, -2.078, -2.695], [-8.311, -2.078, -2.695], [-8.311, -4.156, -1.348], [-4.156, -4.156, -1.348], [-8.311, -8.311, -1.348], [0.0, 0.0, -1.348], [-10.389, -4.156, 0.0], [-6.233, -4.156, 0.0], [-10.389, -8.311, 0.0], [-6.233, -8.311, 0.0], [-10.389, -6.233, 1.603], [-6.233, -6.233, 1.603], [-6.233, -2.078, 1.603], [-2.078, -2.078, 1.603], [-8.311, -6.233, 3.206], [-4.156, -6.233, 3.206], [-4.156, -2.078, 3.206], [-8.311, -2.078, 3.206], [-8.311, -4.156, 4.554], [-4.156, -4.156, 4.554], [-8.311, -8.311, 4.554], [0.0, 0.0, 4.554], [-10.398, -4.088, 5.962], [-6.227, -4.054, 5.861], [-10.424, -8.427, 5.895], [-6.204, -8.307, 5.894], [-10.583, -6.307, 7.373], [-6.187, -6.14, 7.371], [-1.937, -1.963, 7.625], [-6.221, -2.124, 7.65], [-8.381, -6.371, 8.731], [-8.206, -2.052, 9.376], [-4.066, -2.026, 9.181], [-4.275, -6.172, 9.22], [-8.884, -4.338, 10.009], [-3.244, -4.129, 10.205], [-8.324, -8.188, 10.372], [-10.451, -6.711, 11.311], [-7.786, -0.911, 11.993], [-7.457, -5.202, 11.802], [-5.035, -6.348, 11.847], [-2.088, -0.474, 11.955], [-5.291, -1.443, 12.67], [-3.738, -4.21, 12.673], [-8.336, -7.454, 13.17], [-6.321, -3.58, 13.515], [-9.467, -4.642, 13.541], [-11.095, -7.029, 13.794], [-3.026, -2.12, 14.096], [-8.538, -2.243, 14.308], [-5.284, -7.94, 14.448], [-6.933, -5.884, 14.879], [-6.289, -1.001, 15.287], [-4.264, -5.14, 15.271], [-3.636, -0.204, 15.864], [-9.477, -6.337, 15.891], [-7.552, -3.864, 16.375], [-2.096, -3.804, 16.204], [-1.186, -1.286, 16.694], [-3.667, -7.472, 16.76], [-6.289, -6.712, 17.445], [-4.336, -2.663, 17.34], [-6.98, -1.888, 18.014], [-9.485, -8.032, 18.061], [-8.541, -5.525, 18.482], [-3.102, -5.475, 18.388], [-9.497, -2.995, 18.798], [-2.835, -0.814, 18.892], [-4.352, -8.354, 19.501], [-6.336, -4.306, 19.524], [-3.694, -3.545, 20.106], [-5.343, -1.356, 20.213], [-7.573, -7.194, 20.63], [-10.452, -7.138, 20.556], [-9.514, -4.631, 20.968], [-7.871, -2.438, 21.007], [-2.212, -1.702, 21.652], [-4.394, -5.965, 21.615], [-7.033, -5.218, 22.295], [-5.347, -3.054, 22.287], [-4.418, -0.545, 22.826], [-7.285, -0.472, 22.68], [-9.513, -6.333, 23.136], [-2.87, -4.141, 23.157]]}}], "notes_on_the_results": {"notes": ["in cells 1 and 2 the two interfaces together are rich in the semiconductor's anions, as the search could choose among a face's endings and add atoms; a real contact with fewer to draw on could have another barrier", "the search could add or remove atoms at the chemical potentials given, as if from a reservoir, and the interface energy includes what that gained; had the two crystals been their only source, with pure elements left over or the alloy's proportions shifted, the same cells would give 0.93 J/m², or less if those elements reacted in turn", "along (001) this ordered alloy is a stack of pure planes, and the search tried only three of each face's four endings, so which parent compound's layer meets the contact, and a surplus of up to a plane, may come from that limit or from only a slight preference"]}, "run_times": ["structure search with the learned potential PET-MAD, 2 runs (122 to 142 atoms): 641 to 1,034 s each on 16 vCPUs (AMD EPYC).", "r²SCAN relaxation in our DFT code, 2 runs (122 to 142 atoms): 168 to 253 s each on 16 vCPUs (AMD EPYC, Intel Xeon).", "r²SCAN single point in our DFT code (142 atoms): 4,322 s on 16 vCPUs (AMD EPYC).", "r²SCAN single point in our DFT code (122 atoms): 287 s on 16 vCPUs (AMD EPYC)."]}